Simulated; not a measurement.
{"property": "core-level binding energies and their shifts (XPS)", "surface": "Ir(111), with a quarter layer of O in fcc hollows (2×2)", "species": "C4F6 (hexafluorobutadiene), after a reaction on the surface. It is split into F (bonded to the surface's Ir) and C4F5 (bonded to the surface's Ir and O). Within the adsorbate 1 C–F bond opened. Within the slab 2 Ir–O bonds opened.", "structure_from": "r²SCAN+rVV10 in our DFT code relaxed it, after a search with a learned potential. That search was for the whole adsorbate and met this product on the way, so other products may lie lower, and the barrier to it wasn't calculated. In that functional it lies at -3.57 eV from the clean slab and the free adsorbate.", "series": ["Core levels of the products of the adsorption of the fluorocarbons on Ir(111), with a quarter layer of O in fcc hollows (2×2), changing the carbon frame", "Core levels of the products of the adsorption of C4F6 on metals with adsorbed O, changing the metal, with its usual cover of O"], "slab": "The slab was cut from the bulk crystal, with 4 atomic layers. The lowest 2 are held at the bulk's places. Here its cell has 64 Ir, 4 O, 6 F and 4 C in all, on 1.02 nm², which makes 0.98 of the added species per nm².", "definition": "A binding energy is the energy that takes one electron out of that atom's core shell, with the other electrons relaxed and the nuclei held, as in the main line of an X-ray photoelectron spectrum (XPS). It counts from the Fermi level. For a shift from a gas, the clean face's work function is added. A shift is this line less the other, so that a positive one is a higher binding energy. Its initial-state part is the change in the depth of the shell's Kohn–Sham level without a hole, and its final-state part is the rest, which is negative where the hole is better screened. Satellites, multiplets and vibrations are left out.", "method": "Plane-wave PAW DFT in VASP 6.6.1, in r²SCAN, RPBE and PBEsol, all on that one structure, with a cutoff of 450 eV, real-space projectors, Gaussian smearing of 0.15 eV, a shifted 3×3 mesh, and the Coulomb kernel cut off across the vacuum. The PAW files are Ir, O, F and C. Each energy is the difference of two self-consistent total energies, with and without the hole (ΔSCF). The hole is spherical and has no spin, and the rest of the core is frozen. The runs have no spin. The electron goes to the Fermi level. Our own classical correction, for a charge and its mirror image with the calculated dipole, takes out the repulsion of the hole's periodic images. Charges are Bader's, from critic2, and count the hole's own. They're only a rough guide to a shift, since a hole makes its atom's basin swell, and the border between two atoms of one element moves easily. So a species' gain of Bader electrons overstates what the hole draws from the slab, most of all where its atom is bonded to the surface. A bond here is a distance within about 0.4 Å of the sum of two covalent radii.", "scale": "The calculation gives only differences, so each functional is made to match one measured line of each element, which no shift depends on: F 1s at 694.31 eV in HF gas (as given by Beach, 1985); C 1s at 290.84 eV in CH4 gas (as given by Wang and Chong, 2025); Ir 4f7/2 at 60.8 eV from the Fermi level in iridium (as given by the X-Ray Data Booklet); O 1s at 539.9 eV in H2O gas (as given by Ozaki et al., 2016).", "known_errors": "Our lab check was on faces of metals, clean and with atoms or small molecules. r²SCAN missed 19 measured shifts of the substrate's own top atoms by 0.07 eV on average, or 20% of their mean size (RPBE by 0.06 eV and PBEsol by 0.06 eV), and by 0.1 at most, and had the right sign in 15 of the 15 of 0.2 eV or more. It missed 34 binding energies by 0.20 eV on average, or 0.05% (RPBE by 0.26 eV and PBEsol by 0.27 eV), and by 0.7 at most. In a change of those from one species or surface to another it missed by 0.29 eV, or 23% of the changes' mean size. That met our own marks. It had no case like this one, with such a species on this sort of substrate, so these values' errors may be larger. On the molecules by which we chose the PAW files, r²SCAN's shifts differed on average from those of all-electron PySCF, whose whole core relaxes, by 0.03 eV for F (3%; 8 molecules; 0.01 eV in the final-state part alone), 0.05 eV for C (1%; 10 molecules; 0.03 eV in the final-state part alone) and 0.03 eV for O (2%; 8 molecules; 0.05 eV in the final-state part alone). No all-electron calculation has tested the frozen core of Ir. In tests on Al, Cu or Ru, a line moved by 0.02 eV on average and 0.07 at most with the holes twice as far apart, at the same coverage (6 holes, in PBEsol); by 0.01 eV on average and 0.02 at most with a finer k-mesh (6 holes, in PBEsol); by 0.04 eV on average and 0.14 at most with a cutoff of 600 eV and exact projectors (6 holes, in r²SCAN). At the top of a tall species the holes' distance moved one by 0.11 eV. No thicker slab of a metal was tested. No shift of a surface species from a free molecule was checked against measurements, and such a one also has the error of the face's vacuum level. The lines are for this coverage, and include the field of the species in the other cells. In three PBEsol tests outside metals, a quarter of the coverage moved a line by 0.14 to 0.37 eV, or 14 to 27% of the species' change to the vacuum level. A line also depends on its structure: bonds 0.02 Å shorter moved one molecule's Hf 4f by 0.22 eV.", "substrate": {"about": "Its own lines are of a hole in a supercell of 64 atoms of the bulk crystal, at the slab's calculated lattice. The scales' crystals have lattices of their own, so even a pure metal's line can differ a little from the one that sets its scale.", "binding_energy_eV": {"Ir 4f7/2": {"r²SCAN": 60.81, "RPBE": 60.81, "PBEsol": 60.81}}, "clean_face's_work_function_eV": {"r²SCAN": 5.71, "RPBE": 5.47, "PBEsol": 5.73}, "work_function_with_the_species_in_r²SCAN_eV": 6.34}, "lines": [{"line": "F 1s", "atom": "F1", "which_is": "F, bonded to Ir of the surface", "atoms_like_it_with_itself": 1, "bond_lengths_ang": {"surface Ir": [1.96]}, "height_over_the_clean_face's_outermost_heavy_atom_ang": 0.7, "binding_energy_eV": {"r²SCAN": 682.05, "RPBE": 682.15, "PBEsol": 682.28}, "shifts": [{"from": "free C4F6's F bonded to C (the mean of 4 such atoms, at 694.78 eV in r²SCAN)", "eV": {"r²SCAN": -7.02, "RPBE": -6.95, "PBEsol": -6.75}, "initial-state_part_in_r²SCAN_eV": -2.99, "final-state_part_in_r²SCAN_eV": -4.03}], "in_r²SCAN": {"bader_charge_without_and_with_the_hole_e": [-0.59, 0.0], "species'_gain_of_bader_electrons_with_the_hole": 0.52, "correction_for_the_hole's_images_already_included_eV": -0.01}}, {"line": "C 1s", "atom": "C2", "which_is": "C in C4F5, bonded to F and 2 C, and to Ir of the surface", "atoms_like_it_with_itself": 2, "bond_lengths_ang": {"F": [1.36], "C": [1.52, 1.55], "surface Ir": [2.16]}, "height_over_the_clean_face's_outermost_heavy_atom_ang": 0.8, "binding_energy_eV": {"r²SCAN": 285.57, "RPBE": 285.62, "PBEsol": 285.79}, "shifts": [{"from": "free C4F6's C bonded to 2 C and F", "eV": {"r²SCAN": -2.89, "RPBE": -2.76, "PBEsol": -2.57}, "initial-state_part_in_r²SCAN_eV": 0.58, "final-state_part_in_r²SCAN_eV": -3.47}], "in_r²SCAN": {"bader_charge_without_and_with_the_hole_e": [0.55, -0.29], "species'_gain_of_bader_electrons_with_the_hole": 0.96, "range_of_the_like_atoms'_initial-state_shifts_from_this_one_eV": [0.0, 0.11], "correction_for_the_hole's_images_already_included_eV": -0.01}}, {"line": "C 1s", "atom": "C3", "which_is": "C in C4F5, bonded to 2 F and C, and to Ir of the surface", "atoms_like_it_with_itself": 1, "bond_lengths_ang": {"F": [1.37, 1.38], "C": [1.52], "surface Ir": [2.08]}, "height_over_the_clean_face's_outermost_heavy_atom_ang": 0.8, "binding_energy_eV": {"r²SCAN": 287.3, "RPBE": 287.28, "PBEsol": 287.44}, "shifts": [{"from": "free C4F6's C bonded to 2 F and C", "eV": {"r²SCAN": -3.08, "RPBE": -2.96, "PBEsol": -2.79}, "initial-state_part_in_r²SCAN_eV": -0.15, "final-state_part_in_r²SCAN_eV": -2.93}], "in_r²SCAN": {"bader_charge_without_and_with_the_hole_e": [1.04, 0.23], "species'_gain_of_bader_electrons_with_the_hole": 0.91, "correction_for_the_hole's_images_already_included_eV": -0.01}}, {"line": "C 1s", "atom": "C4", "which_is": "C in C4F5, bonded to F and C, and to O of the surface", "atoms_like_it_with_itself": 1, "bond_lengths_ang": {"F": [1.3], "C": [1.52], "surface O": [1.22]}, "height_over_the_clean_face's_outermost_heavy_atom_ang": 1.4, "binding_energy_eV": {"r²SCAN": 287.81, "RPBE": 287.6, "PBEsol": 287.74}, "shifts": [{"from": "free C4F6's C bonded to 2 F and C", "eV": {"r²SCAN": -2.57, "RPBE": -2.64, "PBEsol": -2.49}, "initial-state_part_in_r²SCAN_eV": 0.59, "final-state_part_in_r²SCAN_eV": -3.16}], "in_r²SCAN": {"bader_charge_without_and_with_the_hole_e": [1.67, 0.58], "species'_gain_of_bader_electrons_with_the_hole": 1.5, "correction_for_the_hole's_images_already_included_eV": 0.0}}, {"line": "F 1s", "atom": "F5", "which_is": "F in C4F5, bonded to C", "atoms_like_it_with_itself": 4, "bond_lengths_ang": {"C": [1.37]}, "height_over_the_clean_face's_outermost_heavy_atom_ang": 1.5, "binding_energy_eV": {"r²SCAN": 685.14, "RPBE": 685.18, "PBEsol": 685.24}, "shifts": [{"from": "free C4F6's F bonded to C (the weighted mean of 6 such atoms, at 694.24 eV in r²SCAN, which lie from 693.71 to 694.79)", "eV": {"r²SCAN": -3.39, "RPBE": -3.39, "PBEsol": -3.25}, "initial-state_part_in_r²SCAN_eV": -0.73, "final-state_part_in_r²SCAN_eV": -2.66}], "in_r²SCAN": {"bader_charge_without_and_with_the_hole_e": [-0.64, 0.04], "species'_gain_of_bader_electrons_with_the_hole": 0.69, "range_of_the_like_atoms'_initial-state_shifts_from_this_one_eV": [-0.06, 0.28], "correction_for_the_hole's_images_already_included_eV": -0.03}}, {"line": "F 1s", "atom": "F6", "which_is": "F in C4F5, bonded to C", "atoms_like_it_with_itself": 1, "bond_lengths_ang": {"C": [1.3]}, "height_over_the_clean_face's_outermost_heavy_atom_ang": 2.7, "binding_energy_eV": {"r²SCAN": 686.64, "RPBE": 686.66, "PBEsol": 686.69}, "shifts": [{"from": "free C4F6's F bonded to C (the mean of 4 such atoms, at 694.78 eV in r²SCAN)", "eV": {"r²SCAN": -2.42, "RPBE": -2.44, "PBEsol": -2.33}, "initial-state_part_in_r²SCAN_eV": -0.02, "final-state_part_in_r²SCAN_eV": -2.4}], "in_r²SCAN": {"bader_charge_without_and_with_the_hole_e": [-0.62, 0.05], "species'_gain_of_bader_electrons_with_the_hole": 0.78, "correction_for_the_hole's_images_already_included_eV": -0.11}}, {"line": "Ir 4f7/2", "atom": "Ir7", "which_is": "surface Ir bonded to 9 Ir, and to C of the species", "atoms_like_it_with_itself": 3, "bond_lengths_ang": {"Ir": "2.64 to 2.82", "species C": [2.07]}, "height_over_the_clean_face's_outermost_heavy_atom_ang": -1.3, "binding_energy_eV": {"r²SCAN": 60.72, "RPBE": 60.71, "PBEsol": 60.7}, "shifts": [{"from": "the substrate's own line", "eV": {"r²SCAN": -0.09, "RPBE": -0.1, "PBEsol": -0.1}, "initial-state_part_in_r²SCAN_eV": -0.28, "final-state_part_in_r²SCAN_eV": 0.19}], "in_r²SCAN": {"bader_charge_without_and_with_the_hole_e": [0.1, -0.09], "range_of_the_like_atoms'_initial-state_shifts_from_this_one_eV": [-0.35, 0.0], "correction_for_the_hole's_images_already_included_eV": 0.0}}, {"line": "O 1s", "atom": "O8", "which_is": "surface O bonded to Ir, and to C of the species", "atoms_like_it_with_itself": 1, "bond_lengths_ang": {"Ir": [2.14], "species C": [1.22]}, "height_over_the_clean_face's_outermost_heavy_atom_ang": 0.9, "binding_energy_eV": {"r²SCAN": 531.78, "RPBE": 531.74, "PBEsol": 531.87}, "in_r²SCAN": {"bader_charge_without_and_with_the_hole_e": [-1.12, -0.71], "correction_for_the_hole's_images_already_included_eV": -0.01}}, {"line": "Ir 4f7/2", "atom": "Ir9", "which_is": "surface Ir bonded to 9 Ir, and to F of the species", "atoms_like_it_with_itself": 1, "bond_lengths_ang": {"Ir": "2.67 to 2.75", "species F": [1.96]}, "height_over_the_clean_face's_outermost_heavy_atom_ang": -1.2, "binding_energy_eV": {"r²SCAN": 60.78, "RPBE": 60.78, "PBEsol": 60.8}, "shifts": [{"from": "the substrate's own line", "eV": {"r²SCAN": -0.03, "RPBE": -0.02, "PBEsol": -0.01}, "initial-state_part_in_r²SCAN_eV": -0.05, "final-state_part_in_r²SCAN_eV": 0.02}], "in_r²SCAN": {"bader_charge_without_and_with_the_hole_e": [0.3, 0.12], "correction_for_the_hole's_images_already_included_eV": 0.0}}], "agreement_of_the_functionals": {"shifts_whose_sign_they_agree_on": 6, "shifts_whose_sign_they_disagree_on": 0, "other_shifts_within_0.1_eV_of_zero_in_one_or_more": 2, "their_mean_span": "0.16 eV, or 6% of the shifts' mean size"}, "clean_face's_top_atoms'_binding_energies_in_r²SCAN_eV": ["O bonded to 3 Ir, 0.0 Å deep: 530.22", "Ir bonded to O and 9 Ir, 1.2 Å deep: 60.71", "Ir bonded to 9 Ir, 1.3 Å deep: 60.08", "Ir bonded to 12 Ir, 3.4 Å deep: 60.88"], "structure": {"about": "In Å, with z along the outward normal. The atoms with lines are numbered, and the rest of the species and the slab's nearest atoms follow.", "cell_ang": [[10.844, 0.0, 0.0], [-5.422, 9.391, 0.0], [0.0, 0.0, 21.0]], "atoms": ["F1 0.00 0.00 0.00", "C2 -4.49 0.68 0.10", "C3 -4.61 2.20 0.09", "C4 -1.99 1.23 0.70", "F5 -2.87 -0.93 0.75", "F6 -1.75 1.01 1.96", "Ir7 -2.71 0.12 -1.97", "O8 -1.45 2.19 0.18", "Ir9 0.00 0.12 -1.96", "C -2.99 0.26 0.08", "F -5.14 0.11 1.16", "F -5.88 2.55 0.47", "F -3.83 2.82 1.03", "Ir -4.13 2.55 -1.91", "Ir -1.38 2.50 -1.94", "Ir -5.35 0.17 -1.81", "Ir -6.81 2.53 -1.96", "Ir -0.01 -1.41 -4.15", "Ir -1.36 0.91 -4.12", "Ir 1.33 0.91 -4.13", "Ir -1.42 -2.22 -1.94", "Ir -2.73 -1.43 -4.15", "Ir -4.08 0.93 -4.13", "Ir -4.05 -2.21 -1.94", "Ir 1.42 -2.20 -1.92", "Ir 1.29 2.54 -1.92", "Ir 2.74 0.07 -1.91", "O 2.64 1.68 -0.71", "O 0.00 -2.96 -0.69", "Ir -5.46 4.83 -1.94"]}, "run_times": ["the ground state of a slab in VASP, in PBEsol and then RPBE and then r²SCAN (78 atoms): 1,913 s on 16 vCPUs (AMD EPYC).", "a core hole of a slab in VASP, in PBEsol and then RPBE and then r²SCAN, 9 runs (78 atoms): 1,945 to 3,539 s each on 16 vCPUs (AMD EPYC, Intel Xeon)."]}